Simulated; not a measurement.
{"material": "amorphous SiO₂/largely crystalline HfO₂ with an oxide layer of Nb, at 3.6×10¹⁴ cations/cm²", "family": "thinner and thicker dipole layers between amorphous silica and largely crystalline hafnia", "design": {"dopant": "Nb", "codopant": null, "share": 50, "cations": 4}, "added_cations_1e14_per_cm2": {"Nb": 3.63}, "method": "Learned potentials made this structure. NEP89 quenched the two films, and PET-MAD relaxed them, and then, with every mass set to 25 u, melted the middle of the stack at 5000 K, held it at 3200 K for 4.5 ps, cooled it to 1400 K in 9 ps and then to 100 K, and relaxed it. r²SCAN at 500 eV (PAW, Γ point, dipole correction) then relaxed it for up to 12 steps, towards 0.12 eV/Å. Atoms tagged 0 stayed where the potentials put them, and those tagged 2 moved as one body. The undoped stacks' and crystalline oxides' values were calculated beforehand in the DFT code, with the same PAW files. A threshold shift is the vacuum step of a blank, which is the same stack with a layer of HfO₂, less this stack's. The blank's layer has as many cations as this one. What HSE06 adds to the blank is taken from a blank with eight. No cell was tested for whether bonds still join the silica to the hafnia.", "check_against_measurements": "At this dose the method failed its check. With La, Al and Y, mean shifts from the blank were 0.165 V off, where predicting no shift gives 0.166, though the three came out in the measured order. From the stack with no layer, which wasn't the check's zero, they were 0.05 V off. The measured values were interpolated or scaled from other doses, and the other elements and quantities are unchecked at this one. No measured shift was compared for Nb.", "limits": "There is no silicon channel, gate metal or fixed charge, and the layer was put at the interface by hand. The potentials have no explicit long-range electrostatics. PET-MAD's energies favour large dipoles more than r²SCAN's do, so it probably exaggerates differences between layers. The slab's free faces can set its gap. The melt's height is fixed by an assumed volume for each oxide, which the added thickness mostly repeats.", "note": "This is one small glass. Its step scatters from glass to glass by 0.6 to 1.2 V, depending on the layer, so only the mean of many is a prediction. A state's shares are as the DFT code divides it among the atoms, and another division would give other shares.", "zero_of_the_shifts": "The blank only adds HfO₂ to HfO₂, which should shift nothing, yet its vacuum step lies 0.21 ± 0.05 V from that of the stack with no layer, for an unknown cause. So the zero of these shifts is unsure by about that much, and those from the blank were mostly more negative than the measured ones.", "threshold_shift_of_all_cells_V": {"mean": -0.245, "standard_error": 0.067, "cells": 128, "mean_from_the_stack_with_no_layer": -0.032}, "r2SCAN": {"vacuum_step_hafnia_less_silica_eV": -1.408, "slab_gap_eV": 3.43, "highest_filled_state_shares": {"Si": 0.0, "O": 0.96, "Hf": 0.04, "Nb": 0.0}, "lowest_empty_state_shares": {"Si": 0.01, "O": 0.3, "Hf": 0.08, "Nb": 0.61}, "threshold_shift_V": -0.55, "largest_force_left_eV_per_angstrom": 0.117, "dopants": {"Nb": {"effective_coordination_number": 4.38, "oxygen_bond_angstrom": 1.9, "share_of_its_oxygens_on_Si": 0.11, "share_of_its_oxygens_on_Hf": 0.89}}, "Si_O_Si_bridges": 45, "oxygens_on_one_Si": 6, "O_O_bonds": 0}, "structure_from_the_learned_potentials": {"cell_angstrom": [10.5, 10.5, 28.0], "elements": "Si Si Si O Si O Si O O O O Si Si Si Si O O Si O Si Si O O Si O Si O O Si O O Si O Si O Si Si O Si Si Si O O O O O O O O Si O O O O Si O O O O O O O O O O O O O O O O O O Hf Hf O O O O O O O O O Hf O O O O O O O O Hf O O O Hf O Hf O O Hf O Hf Hf Hf O O O Hf O O Hf Hf O O Hf O O Hf Hf O O O Hf Hf O O Hf Hf O Hf O O O O Hf Hf O O Hf O O Nb O O Nb O O O Nb O O O O O Nb", "tags": "10111100011101110101110110100110100001000111000001010100100100000101011121111211211122212221211122121122112222222211222211212111121121211212122111111111111111", "positions_angstrom": [[2.667, 6.631, 11.501], [4.583, 10.281, 6.123], [5.324, 6.077, 10.822], [0.654, 1.379, 10.396], [0.655, 8.7, 12.828], [8.279, 4.001, 10.076], [7.96, 3.932, 8.509], [3.571, 0.845, 5.365], [2.392, 4.998, 7.627], [2.002, 2.514, 12.313], [5.901, 7.028, 9.65], [8.875, 6.983, 12.183], [2.43, 1.911, 5.882], [5.88, 2.846, 12.898], [4.289, 3.391, 10.163], [3.079, 0.892, 10.014], [4.439, 0.126, 7.726], [1.752, 3.96, 13.066], [9.932, 1.533, 7.382], [7.811, 4.404, 11.555], [10.322, 10.496, 10.423], [4.271, 6.68, 11.914], [4.771, 2.489, 8.904], [2.076, 1.996, 10.772], [4.7, 4.892, 9.913], [3.667, 1.329, 8.528], [2.884, 6.65, 9.877], [2.744, 3.464, 5.454], [8.448, 7.494, 6.68], [7.523, 7.622, 12.802], [5.65, 1.451, 13.685], [3.612, 7.319, 6.41], [1.961, 5.281, 12.087], [7.721, 10.218, 5.942], [0.664, 5.128, 5.762], [2.115, 6.365, 8.459], [6.062, 6.389, 8.149], [7.4, 3.027, 12.296], [2.249, 4.91, 6.002], [8.604, 1.15, 8.235], [9.87, 1.815, 5.778], [2.651, 3.354, 10.08], [0.323, 9.197, 9.569], [9.181, 7.451, 10.647], [9.361, 3.34, 5.44], [0.924, 1.578, 5.313], [7.606, 2.42, 8.05], [9.434, 7.773, 7.958], [8.337, 8.736, 5.64], [10.148, 7.717, 9.363], [4.711, 6.505, 7.289], [4.851, 2.918, 11.619], [7.852, 10.403, 7.554], [0.965, 9.234, 14.344], [9.651, 4.77, 6.184], [9.295, 4.494, 7.757], [0.624, 6.455, 9.115], [6.132, 10.405, 5.596], [3.072, 6.178, 5.354], [8.93, 5.359, 12.222], [4.128, 8.732, 5.824], [7.008, 7.414, 7.374], [8.808, 6.131, 5.85], [6.715, 4.896, 8.138], [2.352, 7.602, 7.42], [10.072, 7.525, 13.152], [8.712, 0.802, 5.198], [1.889, 7.97, 12.036], [2.51, 1.845, 7.509], [8.944, 0.584, 9.742], [6.521, 5.378, 11.616], [0.715, 4.491, 16.267], [8.65, 1.662, 22.728], [9.049, 6.873, 18.502], [3.722, 10.364, 18.359], [6.234, 6.647, 15.843], [8.731, 0.262, 17.884], [8.619, 3.413, 20.774], [5.197, 9.342, 14.528], [0.859, 6.992, 17.78], [0.965, 8.648, 22.802], [0.203, 3.835, 13.599], [3.293, 10.005, 16.402], [7.424, 5.557, 18.203], [4.774, 5.15, 21.258], [8.653, 8.654, 22.738], [8.617, 10.401, 20.782], [0.405, 9.523, 16.745], [5.894, 3.404, 20.962], [3.404, 1.655, 22.74], [8.622, 6.912, 20.772], [2.613, 3.842, 17.753], [0.649, 6.906, 20.972], [2.56, 7.378, 18.913], [9.797, 5.116, 19.16], [9.32, 3.31, 17.247], [3.405, 8.645, 22.728], [7.363, 6.903, 22.354], [6.602, 3.187, 17.614], [10.03, 5.158, 21.259], [8.488, 5.162, 15.192], [9.846, 8.616, 19.204], [7.358, 3.408, 22.354], [3.37, 6.884, 20.78], [5.524, 6.576, 17.806], [0.171, 10.382, 18.63], [10.03, 8.653, 21.271], [3.364, 10.407, 20.783], [3.365, 3.394, 20.774], [3.403, 5.141, 22.734], [10.03, 1.656, 21.266], [0.963, 1.656, 22.796], [0.96, 5.156, 22.792], [7.361, 10.405, 22.362], [2.664, 5.117, 16.033], [7.757, 9.312, 15.542], [0.642, 3.406, 20.976], [2.114, 10.402, 22.372], [6.214, 8.651, 22.786], [0.643, 10.403, 20.988], [8.183, 3.753, 18.718], [4.578, 3.293, 18.066], [6.209, 5.154, 22.783], [5.679, 10.364, 17.33], [8.65, 5.162, 22.725], [1.588, 0.307, 15.607], [0.821, 2.869, 17.628], [7.174, 8.036, 18.224], [4.865, 5.145, 19.114], [2.113, 6.898, 22.365], [6.632, 8.062, 14.511], [1.992, 9.228, 18.894], [4.773, 1.655, 21.264], [9.218, 7.222, 16.467], [6.211, 1.661, 22.787], [10.304, 1.825, 19.172], [4.459, 2.02, 16.342], [4.781, 8.649, 21.261], [6.679, 4.29, 15.657], [5.889, 10.405, 20.978], [4.511, 1.568, 19.126], [2.114, 3.402, 22.363], [5.895, 6.9, 20.963], [3.492, 6.751, 17.292], [9.614, 3.689, 15.17], [10.451, 9.916, 11.968], [4.808, 4.757, 16.545], [0.433, 7.712, 16.055], [0.472, 1.951, 15.806], [5.716, 4.029, 13.992], [2.755, 4.15, 14.322], [4.586, 0.628, 15.07], [4.454, 8.429, 19.0], [1.827, 1.024, 17.79], [2.971, 0.826, 14.236], [1.712, 6.711, 15.175], [8.015, 2.735, 15.115], [7.379, 9.695, 17.325]]}, "structure_after_r2SCAN": {"cell_angstrom": [10.5, 10.5, 28.0], "elements": "Si Si Si O Si O Si O O O O Si Si Si Si O O Si O Si Si O O Si O Si O O Si O O Si O Si O Si Si O Si Si Si O O O O O O O O Si O O O O Si O O O O O O O O O O O O O O O O O O Hf Hf O O O O O O O O O Hf O O O O O O O O Hf O O O Hf O Hf O O Hf O Hf Hf Hf O O O Hf O O Hf Hf O O Hf O O Hf Hf O O O Hf Hf O O Hf Hf O Hf O O O O Hf Hf O O Hf O O Nb O O Nb O O O Nb O O O O O Nb", "tags": "10111100011101110101110110100110100001000111000001010100100100000101011121111211211122212221211122121122112222222211222211212111121121211212122111111111111111", "positions_angstrom": [[2.729, 6.62, 11.462], [4.583, 10.281, 6.123], [5.383, 6.074, 10.823], [0.667, 1.411, 10.371], [0.729, 8.708, 12.743], [8.333, 4.014, 10.053], [7.96, 3.932, 8.509], [3.571, 0.845, 5.365], [2.392, 4.998, 7.627], [2.083, 2.484, 12.289], [5.931, 7.031, 9.648], [8.959, 6.99, 12.15], [2.43, 1.911, 5.882], [5.987, 2.81, 12.836], [4.324, 3.389, 10.164], [3.086, 0.875, 10.005], [4.439, 0.126, 7.726], [1.854, 3.943, 13.016], [9.932, 1.533, 7.382], [7.886, 4.414, 11.532], [10.351, 10.521, 10.38], [4.324, 6.687, 11.899], [4.771, 2.489, 8.904], [2.104, 1.992, 10.749], [4.74, 4.891, 9.931], [3.667, 1.329, 8.528], [2.931, 6.628, 9.845], [2.744, 3.464, 5.454], [8.448, 7.494, 6.68], [7.592, 7.609, 12.72], [5.812, 1.401, 13.605], [3.612, 7.319, 6.41], [2.038, 5.269, 12.045], [7.721, 10.218, 5.942], [0.664, 5.128, 5.762], [2.115, 6.365, 8.459], [6.062, 6.389, 8.149], [7.504, 3.02, 12.246], [2.249, 4.91, 6.002], [8.604, 1.15, 8.235], [9.87, 1.815, 5.778], [2.686, 3.352, 10.071], [0.359, 9.24, 9.502], [9.249, 7.501, 10.638], [9.361, 3.34, 5.44], [0.924, 1.578, 5.313], [7.606, 2.42, 8.05], [9.434, 7.773, 7.958], [8.337, 8.736, 5.64], [10.184, 7.755, 9.337], [4.711, 6.505, 7.289], [4.929, 2.885, 11.587], [7.852, 10.403, 7.554], [1.106, 9.238, 14.235], [9.651, 4.77, 6.184], [9.295, 4.494, 7.757], [0.642, 6.478, 9.125], [6.132, 10.405, 5.596], [3.072, 6.178, 5.354], [9.014, 5.37, 12.18], [4.128, 8.732, 5.824], [7.008, 7.414, 7.374], [8.808, 6.131, 5.85], [6.715, 4.896, 8.138], [2.352, 7.602, 7.42], [10.15, 7.54, 13.133], [8.712, 0.802, 5.198], [1.936, 7.966, 11.946], [2.51, 1.845, 7.509], [8.954, 0.59, 9.738], [6.585, 5.371, 11.602], [0.859, 4.46, 16.147], [8.799, 1.62, 22.584], [9.22, 6.842, 18.342], [3.885, 10.328, 18.213], [6.338, 6.644, 15.758], [8.914, 0.2, 17.708], [8.769, 3.371, 20.63], [5.25, 9.274, 14.397], [1.014, 6.968, 17.607], [1.114, 8.606, 22.657], [0.302, 3.83, 13.518], [3.426, 9.956, 16.276], [7.584, 5.524, 18.054], [4.923, 5.109, 21.114], [8.802, 8.613, 22.593], [8.766, 10.36, 20.638], [0.577, 9.484, 16.618], [6.043, 3.362, 20.817], [3.553, 1.613, 22.596], [8.772, 6.871, 20.628], [2.752, 3.83, 17.658], [0.799, 6.865, 20.828], [2.687, 7.338, 18.764], [9.959, 5.081, 19.016], [9.466, 3.278, 17.127], [3.554, 8.604, 22.584], [7.513, 6.862, 22.21], [6.744, 3.154, 17.529], [10.179, 5.117, 21.115], [8.61, 5.127, 15.11], [10.014, 8.57, 19.068], [7.507, 3.366, 22.21], [3.52, 6.842, 20.636], [5.687, 6.562, 17.722], [0.333, 10.336, 18.493], [10.179, 8.612, 21.127], [3.513, 10.366, 20.639], [3.514, 3.353, 20.63], [3.552, 5.1, 22.59], [10.18, 1.614, 21.122], [1.112, 1.615, 22.652], [1.11, 5.114, 22.648], [7.51, 10.364, 22.218], [2.803, 5.105, 15.942], [7.87, 9.294, 15.374], [0.791, 3.364, 20.831], [2.264, 10.36, 22.227], [6.364, 8.61, 22.642], [0.792, 10.362, 20.844], [8.336, 3.717, 18.594], [4.716, 3.259, 17.96], [6.358, 5.113, 22.639], [5.826, 10.329, 17.177], [8.8, 5.121, 22.581], [1.742, 0.295, 15.495], [0.975, 2.845, 17.51], [7.342, 8.026, 18.098], [5.019, 5.107, 18.993], [2.262, 6.856, 22.221], [6.702, 8.036, 14.413], [2.158, 9.192, 18.739], [4.922, 1.614, 21.12], [9.354, 7.23, 16.326], [6.36, 1.619, 22.643], [10.439, 1.785, 19.031], [4.585, 1.963, 16.256], [4.93, 8.608, 21.117], [6.805, 4.247, 15.57], [6.038, 10.363, 20.833], [4.676, 1.521, 18.999], [2.263, 3.36, 22.219], [6.045, 6.858, 20.819], [3.647, 6.712, 17.175], [9.727, 3.649, 15.088], [10.501, 9.914, 11.911], [4.942, 4.7, 16.434], [0.57, 7.7, 15.86], [0.617, 1.926, 15.701], [5.815, 3.996, 13.922], [2.887, 4.12, 14.24], [4.73, 0.58, 14.966], [4.616, 8.378, 18.855], [1.984, 1.0, 17.662], [3.124, 0.82, 14.131], [1.894, 6.711, 15.044], [8.115, 2.701, 15.036], [7.536, 9.664, 17.164]]}, "run_times": ["melt and quench of 2 cells with the learned potential PET-MAD, 64 runs (158 atoms): 1,985 to 5,702 s each on 4 vCPUs (AMD EPYC, Intel Xeon).", "r²SCAN relaxation, 128 runs (158 atoms): 85 to 743 s each on 16 vCPUs (AMD EPYC, Intel Xeon).", "HSE06 single point, 4 runs (158 atoms): 402 to 542 s each on 16 vCPUs (AMD EPYC)."]}